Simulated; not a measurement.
{"formula": "BaRh2Sn", "space_group": "Pmmn", "property": "orbital make-up of the electronic states", "method": {"name": "r²SCAN, with Löwdin's projections of the states", "program": "our DFT code", "known_error": "In our tests on 61 crystals, our DFT code and VASP agreed within 0.05 eV on a centre and 1 point on a share nine times in ten, but another choice of orbitals often changes a share by 10 to 60% of itself, and typically moves a centre by 0.1 eV, or by 0.3 for an early metal's d and 0.7 for a metal's p."}, "notes": ["Our DFT code projects the states on free atoms' orbitals, made orthogonal by Löwdin's method, and our own script averages over energy, so counts and shares are approximate.", "A shell's centre is the mean energy of the middle 80% of its filled states, over all its element's atoms, and its marks are the means around their 10% and 90% points. Its count includes its share of the bonds, so a formally empty shell has one too.", "Energies are from the Fermi level, and states are counted down to −12 eV, or −17 for Ba 5p, Sn 5s and Sn 5p. A shell may have gaps between its marks, so its centre is a mean and needn't be a level. Weight in a distant band can pull a mark far out, and the centre too.", "Densities of states are of both spins, and are converged to about 5%, except beside narrow peaks and in dips. Those at the Fermi level are averaged over about 0.1 eV, so beside a steep edge they take in its tail.", "The rest of the states lies in shells that aren't named, such as most elements' outer s, or in no orbital, as between the atoms. Most metals' empty p shells aren't projected on, so their neighbours' counts and shares take in part of that weight.", "The empty d shell of Ba is projected on for the shares, and not for the counts.", "The d shell of Ba is wide enough to take in part of the neighbours' states, so its weight at the Fermi level can be too high.", "These states are calculated without spin–orbit coupling, which would split Ba 5p and Sn 5p."], "caution": "The crystal's structure or ground state is in some doubt; see the notes after the results.", "structure": {"origin_choice": 2, "cell": {"a": 4.491, "b": 7.055, "c": 6.232}, "sites": [["Ba", "2a", 0.25, 0.25, 0.1391], ["Rh", "4e", 0.25, 0.0522, 0.6214], ["Sn", "2b", 0.25, 0.75, 0.3621]], "relaxed_in": "r²SCAN", "starting_structure": "a calculated one from the Alexandria database"}, "values": {"filled_shells": {"Ba 5p": {"electrons_per_atom": 6.0, "centre_eV": -13.28, "lower_mark_eV": -13.4, "upper_mark_eV": -13.0}, "Rh 4d": {"electrons_per_atom": 8.6, "centre_eV": -1.76, "lower_mark_eV": -3.6, "upper_mark_eV": -0.5}, "Sn 5s": {"electrons_per_atom": 1.4, "centre_eV": -7.8, "lower_mark_eV": -8.4, "upper_mark_eV": -4.1}, "Sn 5p": {"electrons_per_atom": 2.8, "centre_eV": -2.87, "lower_mark_eV": -4.3, "upper_mark_eV": -0.6}}, "states_at_the_fermi_level_per_eV_per_atom": 0.64, "mean_states_per_eV_per_atom_in_ranges_from_the_fermi_level": {"−1.5 to 0 eV": 1.53, "−0.3 to 0 eV": 0.72, "0 to 0.3 eV": 0.64, "0 to 1.5 eV": 0.46}, "shares_at_the_fermi_level_percent": {"Rh 4d": 55, "Sn 5p": 22, "Ba 5d": 10, "Sn 5s": 1, "the rest": 12}, "states_at_the_fermi_level_per_eV_per_atom_of_its_element": {"Ba 5d": 0.25, "Rh 4d": 0.7, "Sn 5s": 0.029, "Sn 5p": 0.57}}, "ground_state": {"method": "r²SCAN", "program": "our DFT code", "energy_above_hull_meV_per_atom": 41, "magnetic_order": "none"}, "notes_on_the_results": {"notes": ["Within 1.5 eV of the Fermi level the density of states, per eV and atom and averaged over about 0.1 eV, is highest (2.36) at −0.55 eV. It stays above half of that from −1.08 to −0.28 eV. Within 1.5 eV of the Fermi level it is lowest (0.27) at +0.65 eV.", "The remaining notes are on the crystal's structure and ground state.", "Another structure of this formula, one from Alexandria in space group R-3m, lies 21 meV per atom below the crystal."]}, "run_times": {"this_property": ["Our DFT code, r²SCAN single point with density of states, 2 runs (8 atoms, 240 k-points, 1,650-point k-mesh for the density of states): 40 to 58 s each on 16 vCPUs (Intel Xeon).", "Of these, the runs added for the analysis of the shells (methods run: r²SCAN) used 15 vCPU-minutes.", "Of these, the runs added for the analysis of the Fermi level (methods run: r²SCAN) used 11 vCPU-minutes.", "A calculation may also rest on runs that weren't added for it."]}}